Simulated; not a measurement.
{"formula": "Ba2Cu3P4", "space_group": "Ibam", "property": "Seebeck coefficient against doping and temperature", "of": {"carriers": "holes"}, "method": {"name": "Boltzmann equation at a constant relaxation time, on HSE06's bands with spin–orbit coupling, as our own script fitted them to its levels and r²SCAN's", "program": "The DFT code and BoltzTraP2 26.3.1", "known_error": "In our tests on five undoped semimetals at 300 K, it had the wrong sign in two, and missed the measured coefficients by 8 to 79 μV/K, while it gave another, Fe₂VAl, a false gap of about 1 eV. In later tests with the DFT code on ScAs and WSi₂, whose bands overlap by over 1 eV, it had the right signs, and missed their small coefficients by up to 7 μV/K. Our only test on a doped crystal whose bands overlap by over 0.1 eV in r²SCAN was Cu₃SbSe₄, which is really a semiconductor, and there it missed measured coefficients by up to 370 μV/K."}, "notes": ["Each mass is that of one parabolic band with as many holes and the same conductivity or Seebeck coefficient. Those are of the holes alone, and count the undoped crystal's own among them.", "The values without an axis are for grains of all orientations side by side.", "While one sign of carrier conducts, the coefficient depends on how the relaxation time changes with energy, and not on its length. The second set of values has scattering in proportion to the density of states, which in doped crystals missed measurements by more, nearly always falling short, and sometimes had the wrong sign. Among undoped semimetals it had the measured sign in CoSi, NbP, NbAs, TaAs and ScAs, but on r²SCAN's bands not in Fe₂VAl.", "Doping only moves the Fermi level in the static crystal's bands, which is crude at 10²¹ per cm³. Phonon drag and polarons are left out, and whether the crystal can be so doped or so heated isn't calculated."], "caution": "Some of these results are doubtful; see the notes after them.", "values": {"net_doping_per_cm3": [1e+18, 1e+19, 1e+20, 1e+21], "seebeck_coefficient_microvolt_per_K": {"300 K": [-2, -2, -3, -11], "600 K": [-3, -3, -4, -12], "900 K": [-3, -3, -4, -13]}, "seebeck_coefficient_with_scattering_by_density_of_states_microvolt_per_K": {"300 K": [-20, -20, -20, -17], "600 K": [-27, -27, -28, -23], "900 K": [-31, -31, -32, -31]}, "seebeck_coefficient_by_axis_microvolt_per_K": {"a": {"300 K": [-3, -3, -4, -22], "600 K": [-8, -8, -10, -26], "900 K": [-10, -10, -11, -25]}, "b": {"300 K": [4, 4, 4, 1], "600 K": [6, 6, 6, 0], "900 K": [6, 6, 5, -2]}, "c": {"300 K": [-4, -4, -5, -3], "600 K": [-2, -2, -3, -4], "900 K": [0, 0, -1, -6]}}, "conductivity_over_relaxation_time_1e18_per_ohm_m_s": {"300 K": [190, 190, 190, 180], "600 K": [180, 180, 180, 170], "900 K": [180, 180, 170, 170]}, "conductivity_over_relaxation_time_by_axis_1e18_per_ohm_m_s": {"a": {"300 K": [250, 250, 250, 220], "600 K": [240, 240, 240, 220], "900 K": [230, 230, 230, 210]}, "b": {"300 K": [120, 120, 120, 120], "600 K": [120, 120, 120, 120], "900 K": [120, 120, 120, 120]}, "c": {"300 K": [190, 190, 190, 180], "600 K": [190, 190, 190, 180], "900 K": [180, 180, 180, 180]}}, "undoped_seebeck_coefficient_microvolt_per_K": {"300 K": -2, "600 K": -3, "900 K": -3}, "undoped_seebeck_coefficient_with_scattering_by_density_of_states_microvolt_per_K": {"300 K": -20, "600 K": -27, "900 K": -31}, "undoped_seebeck_coefficient_by_axis_microvolt_per_K": {"a": {"300 K": -3, "600 K": -8, "900 K": -10}, "b": {"300 K": 4, "600 K": 6, "900 K": 6}, "c": {"300 K": -4, "600 K": -2, "900 K": 0}}, "undoped_conductivity_over_relaxation_time_1e18_per_ohm_m_s": {"300 K": 190, "600 K": 180, "900 K": 180}, "undoped_conductivity_over_relaxation_time_by_axis_1e18_per_ohm_m_s": {"a": {"300 K": 250, "600 K": 240, "900 K": 230}, "b": {"300 K": 120, "600 K": 120, "900 K": 120}, "c": {"300 K": 190, "600 K": 190, "900 K": 180}}, "undoped_carriers_of_each_sign_per_cm3": {"300 K": 1.4e+21, "600 K": 1.4e+21, "900 K": 1.5e+21}, "fermi_level_below_the_valence_band_top_eV": {"300 K": [1.09, 1.1, 1.1, 1.17], "600 K": [1.09, 1.09, 1.1, 1.17], "900 K": [1.08, 1.08, 1.09, 1.17]}, "conductivity_mass_in_electron_masses": {"300 K": [0.52, 0.52, 0.52, 0.55], "600 K": [0.53, 0.53, 0.53, 0.57], "900 K": [0.55, 0.55, 0.56, 0.61]}, "seebeck_mass_in_electron_masses": {"300 K": [0.75, 0.75, 0.77, 0.94], "600 K": [0.71, 0.72, 0.73, 0.78], "900 K": [0.64, 0.64, 0.64, 0.65]}, "overlap_of_these_bands_eV": 1.61}, "structure": {"cell": {"a": 9.341, "b": 12.358, "c": 6.193}, "sites": [["Ba", "8j", 0.202, 0.3911, 0], ["Cu", "4a", 0, 0, 0.25], ["Cu", "8g", 0, 0.2187, 0.25], ["P", "8j", 0.1324, 0.1215, 0], ["P", "8j", 0.1329, 0.6613, 0]], "relaxed_in": "r²SCAN", "starting_structure": "a calculated one from the Materials Project"}, "ground_state": {"method": "r²SCAN", "program": "dft", "energy_above_hull_meV_per_atom": 0, "magnetic_order": "none"}, "notes_on_the_results": {"notes": ["The bands are r²SCAN's, corrected by a fit to HSE06's own levels at 48 k-points. Near the edges the fit misses a point that is left out of it by about 16 meV, on average.", "The bands have an overlap of 1.61 eV, against an overlap of 1.28 eV in r²SCAN with spin–orbit coupling. A narrow gap or an overlap can change much with the method, and these results with it. HSE06 was made self-consistent on a thin k-mesh, which can widen a narrow gap by about 0.05 eV.", "Within 0.3 eV of their top, the valence bands have maxima at the zone-boundary point k = (0, 1, 0) (one valley). Here k is in the reciprocal axes of the conventional cell. Valleys with a barrier of under 15 meV between them count as one.", "BoltzTraP2 interpolated the bands from 655 k-points that symmetry leaves distinct, and misses further points in and around the overlap by about 7 meV.", "If the real crystal has a gap, even HSE06 may leave it too narrow or closed, since the structure was relaxed without one, which can move the bonds that set it.", "The undoped crystal's own electrons and holes change the coefficient by 10 μV/K or more up to 10²¹ per cm³ at 300 K, up to 10²¹ at 600 K and up to 10²¹ at 900 K, and the second set's often at heavier doping and lower temperature too. Those values, of which some even have their sign reversed, hang on the overlap, and on giving electrons and holes the same relaxation time.", "The undoped values hang on the overlap, and the coefficient above all on the assumption that electrons and holes have the same relaxation time.", "No doping that was calculated gives the coefficient the carriers' own sign, so they have no power factor."]}, "run_times": {"this_property": ["r²SCAN+SOC single point with band energies, 16 runs (18 atoms, 192 k-points): from 31 s (bands at 6 k-points) to 2.0 min (bands at 65 k-points) on 16 vCPUs (AMD EPYC), summing to 18 min.", "Gaussian-process model of a hybrid's correction to the bands, 4 runs: 1 s each on 4 vCPUs (AMD EPYC), summing to 4 s.", "HSE06+SOC single point with band energies, 7 runs (18 atoms, 16 k-points, bands at 6 k-points, light settings): 84 s to 1.8 min each on 32 vCPUs (AMD EPYC), summing to 11 min.", "BoltzTraP2, band interpolation and Boltzmann transport (18 atoms, 16 bands, 655 irreducible k-points): 13 s on 4 vCPUs (AMD EPYC).", "BoltzTraP2, band interpolation and search for valleys (18 atoms, 16 bands, 655 irreducible k-points): 7 s on 4 vCPUs (AMD EPYC).", "Together these used 11 vCPU-hours."]}}